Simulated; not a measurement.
{"formula": "Au", "space_group": "Fm-3m", "property": "the elastic constants, and the bulk, shear and Young's moduli", "method": {"name": "small strains, starting from the crystal as relaxed in r²SCAN", "program": "VASP 6.6.1", "run_in": "r²SCAN", "as_run": ["VASP strained the relaxed crystal, in r²SCAN."], "in_general": "The cell is strained slightly along each independent direction, its atoms are relaxed, and the elastic constants are read from the stresses, in the ground state's own method and magnetic order. The moduli are Hill's means for a dense polycrystal at 0 K. They say how a perfect crystal gives at first, and nothing of when it yields or breaks. Our DFT code, VASP or ABINIT gives the forces and stresses, and our own scripts fit the constants to them. Outside our DFT code they also relax the atoms, and they correct VASP's stress for its cutoff."}, "notes": ["VASP strained the relaxed crystal, in r²SCAN."], "structure": {"cell": {"a": 4.125}, "sites": [["Au", "4a", 0, 0, 0]], "relaxed_in": "r²SCAN", "starting_structure": "a measured one from the Crystallography Open Database"}, "values": {"bulk_modulus_in_GPa": 153, "shear_modulus_in_GPa": 19, "Young's_modulus_in_GPa": 53}, "notes_on_the_results": {"notes": ["Elastic constants in GPa (atoms relaxed under strains of about 2%): C₁₁ = 167, C₁₂ = 146, C₄₄ = 26.3.", "A polycrystal, by Hill's mean: bulk modulus 153 GPa, shear modulus 18.5 GPa, Young's modulus 53.4 GPa, Poisson's ratio 0.44."]}, "run_times": {"this_calculation": ["The learned potential PET-OMat, finite-difference Hessian to precondition DFT's relaxation, 2 runs (1 atom): 1 s each on 4 vCPUs (AMD EPYC).", "VASP, r²SCAN relaxation in a fixed cell for the elastic constants, 2 runs (1 atom, 28×28×28 k-mesh, 1 step): 2.1 to 2.2 min each on 16 vCPUs.", "Together these used 69 vCPU-minutes."]}}